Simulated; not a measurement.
{"formula": "LiMgInMo3O12", "space_group": "P-1", "property": "surface energy and band edges", "of": {"face": "(0 1 -1)", "termination": "3 O, with 2 O at 0.36 Å and LiMgInO at 0.55 Å beneath it as cut"}, "method": {"name": "r²SCAN on a slab, with HSE06 for the band edges that are marked so", "program": "dft", "known_error": "In our tests on ten faces, ionisation energies were on average 0.4 eV off in HSE06 and 0.8 in r²SCAN, and up to 1.1 and 1.7 too low (MgO), and seven faces' affinities 0.3 and 0.4 eV off on average, and up to 0.9 and 1.2; the surface energy is untested."}, "notes": ["The band edges are the crystal's own, and leave out the face's states in the gap.", "The cut breaks 2.5 In–O (2.17 Å), 2.5 Li–O (2.13 Å) and 2.5 Mg–O (2.19 Å) bonds per nm², for the two new faces together.", "The slab is bare and stoichiometric. A learned potential (PET-OMat) chose its cut and starting positions, from which r²SCAN relaxed it, with its middle held. A reconstruction may have been missed.", "The remaining notes are on the crystal's structure and ground state.", "In a wide-gap oxide of Ti, V, Nb, Ta, Mo or W, the gap in r²SCAN is typically 0 to 15% below the measured edge of absorption, by our tests."], "structure": {"cell": {"a": 6.988, "b": 8.45, "c": 9.759, "alpha": 96.18, "beta": 106.52, "gamma": 101.67}, "sites": [["Li", "2i", 0.0411, 0.1075, 0.3004], ["Mg", "2i", 0.4609, 0.3058, 0.5061], ["In", "2i", 0.2459, 0.6979, 0.9045], ["Mo", "2i", 0.017, 0.2995, 0.617], ["Mo", "2i", 0.3018, 0.3973, 0.1659], ["Mo", "2i", 0.4943, 0.0072, 0.2486], ["O", "2i", 0.002, 0.1244, 0.695], ["O", "2i", 0.0582, 0.2667, 0.1469], ["O", "2i", 0.1492, 0.2804, 0.4863], ["O", "2i", 0.1506, 0.4762, 0.7565], ["O", "2i", 0.2353, 0.6873, 0.4689], ["O", "2i", 0.2492, 0.5629, 0.0814], ["O", "2i", 0.267, 0.8755, 0.7614], ["O", "2i", 0.3393, 0.9051, 0.074], ["O", "2i", 0.3623, 0.1406, 0.3163], ["O", "2i", 0.4397, 0.2971, 0.0734], ["O", "2i", 0.4448, 0.4752, 0.351], ["O", "2i", 0.4568, 0.136, 0.6398]], "relaxed_in": "r²SCAN", "starting_structure": "a calculated one from the Materials Project", "slab": {"atoms": 108, "thickness_A": 20.1, "surface_cell": {"a": 6.99, "b": 11.62, "gamma": 102.4}}}, "values": {"surface_energy_J_per_m2": 0.31, "ionisation_energy_eV": 7.54, "electron_affinity_eV": 3.81, "ionisation_energy_hse06_eV": 8.31, "electron_affinity_hse06_eV": 3.52, "gap_at_face_eV": 3.6, "filled_surface_states_above_valence_top_eV": 0.13, "tensile_surface_stress_averaged_over_directions_N_per_m": 0.9, "outer_atoms_move_out_from_slab_middle_A": {"O": {"least": -0.14, "greatest": 0.06}}}, "ground_state": {"method": "r²SCAN", "program": "dft", "energy_above_hull_meV_per_atom": 0, "magnetic_order": "none"}, "run_times": {"this_property": ["The learned potential PET-OMat, first guess at the structure, which DFT may not use (36 atoms): 11 s on 4 vCPUs (Intel Xeon).", "The learned potential PET-OMat, screening and relaxations of candidate slabs, 3 runs (at most 128 atoms): from 2.2 min (1 face) to 16 min (14 faces) on 16 vCPUs (AMD EPYC), summing to 21 min.", "r²SCAN relaxation in a fixed cell, 6 runs (6 k-points, cell with vacuum): from 33 s (72 atoms, 7 steps) to 88 s (108 atoms, 6 steps) on 16 vCPUs (Intel Xeon), summing to 6.2 min.", "r²SCAN single point, 12 runs: from 10 s (36 atoms, 24 k-points) to 1.8 min (108 atoms, 9 k-points, cell with vacuum) on 16 vCPUs, summing to 6.7 min.", "r²SCAN single point with band energies, 4 runs: from 9 s (36 atoms, 18 k-points, bands at 1 k-point) to 1.8 min (108 atoms, 9 k-points, bands at 17 k-points, cell with vacuum) on 16 vCPUs (Intel Xeon), summing to 5.0 min.", "r²SCAN single point with band energies (36 atoms, 12 k-points, bands at 1 k-point): 9 s on 4 vCPUs (AMD EPYC).", "HSE06 single point with band energies (36 atoms, 12 k-points, bands at 1 k-point): 40 s on 16 vCPUs (Intel Xeon).", "HSE06 single point, 3 runs (72 atoms, 4 k-points, cell with vacuum): 1.7 to 2.6 min each on 16 vCPUs (Intel Xeon), summing to 6.4 min.", "Together these used 12 vCPU-hours.", "These runs were for 3 cuts of its faces together."]}}